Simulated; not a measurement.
{"formula": "CoSb3", "space_group": "Im-3", "property": "a first look at the mean thermal expansion and, from orthorhombic up, each axis's", "method": {"name": "quasi-harmonic phonons in a learned potential, starting from the crystal as relaxed in r²SCAN", "program": "the learned potential PET-OMAD", "settings": {"potential": "PET-OMAD"}, "run_in": "PET-OMAD", "by_quantity": ["bulk modulus: PET-OMAD, Reuss's bound at 300 K, on a structure that the potential relaxed and DFT didn't", "Grüneisen parameter, linear thermal expansion: PET-OMAD, quasi-harmonic to first order, on a structure that the potential relaxed and DFT didn't, at 300 K", "heat capacity: PET-OMAD, quasi-harmonic to first order, at constant pressure, on a structure that the potential relaxed and DFT didn't, at 300 K", "mean linear thermal expansion: PET-OMAD, quasi-harmonic to first order, on a structure that the potential relaxed and DFT didn't"], "in_general": "The potential, not DFT, relaxes the crystal, whose phonons are calculated with it pulled and pushed. Grüneisen's relation gives the expansion, at the volume of 0 K. A potential's phonons can change erratically with strain. Which axis expands most is often wrong. The potential gives the forces and stresses. Our own scripts relax the crystal and take its compliance and force constants by finite differences, phonopy interpolates those, and the scripts sum over the modes.", "caveats": ["This first-order formula was chosen here over the full quasi-harmonic one because it matched measured expansions better, and this crystal may have been among those compared."]}, "structure": {"cell": {"a": 9.056}, "sites": [["Co", "8c", 0.25, 0.25, 0.25], ["Sb", "24g", 0, 0.1586, 0.334]], "relaxed_in": "r²SCAN", "starting_structure": "a measured one from the Crystallography Open Database"}, "values": {"mean_linear_thermal_expansion_at_300_K_by_a_learned_potential_in_10⁻⁶/K": 10.0, "mean_linear_thermal_expansion_from_300_to_1000_K_by_a_learned_potential_in_10⁻⁶/K": 10.5, "mean_Grüneisen_parameter_at_300_K_by_a_learned_potential": 1.54, "thermal_pressure_coefficient_at_300_K_by_a_learned_potential_in_MPa/K": 2.64, "Reuss_bulk_modulus_at_300_K_by_a_learned_potential_in_GPa": "85.9 (and 89.3 at 0 K without vibrations)", "heat_capacity_at_constant_pressure_at_300_K_by_a_learned_potential_in_J/(K·mol_of_atoms)": 23.9, "thermal_expansion_along_a_at_300_K_by_a_learned_potential_in_10⁻⁶/K": 10.0, "thermal_expansion_along_b_at_300_K_by_a_learned_potential_in_10⁻⁶/K": 10.0, "thermal_expansion_along_c_at_300_K_by_a_learned_potential_in_10⁻⁶/K": 10.0}, "notes_on_the_results": {"notes": ["Thermal expansion, quasi-harmonic to first order, in the learned potential PET-OMAD, which learned PBEsol. The potential itself relaxed the crystal, to 22.71 Å³ per atom, and every value here is for that structure, which DFT didn't relax. The phonons are on a dense mesh, with the crystal pulled and pushed a little. It leaves out electrons, spins, defects, melting and other changes of phase, and any anharmonicity beyond the modes' shift with strain.", "At 300 K the mean linear coefficient is 10.0 × 10⁻⁶/K. The mean coefficient is 6.5 at 100 K, 9.2 at 200 K, 10.3 at 400 K, 10.4 at 500 K, 10.5 at 700 K, 10.6 at 1000 K and 10.6 at 1300 K, and averages 10.5 from 300 to 1000 K. The modes and the stiffness are kept as at 0 K, so a real crystal's coefficient usually rises further when hot.", "At 300 K the coefficient is the mean Grüneisen parameter, 1.54, times the heat capacity, 1.72 J/(K cm³), over three times the bulk modulus, 88.0 GPa by Reuss's bound, all at the volume that zero-point motion gives at 0 K. The first two multiply to the thermal pressure coefficient, by which the pressure rises at fixed volume: 2.64 MPa/K.", "The lowest third of the modes, at 89 cm⁻¹ on average and with 94% of their kinetic energy on Sb, have a Grüneisen parameter of 1.11, and add 2.5 × 10⁻⁶/K to the mean coefficient. For the middle third (149 cm⁻¹, 95% on Sb) those are 1.60 and 3.5, and for the highest (243 cm⁻¹, 64% on Co) 1.93 and 4.0.", "Zero-point motion changes the static crystal's volume by +0.40%, and warming to 300 K by a further +0.62%. That takes the bulk modulus from the static crystal's 89.3 GPa to 85.9. The heat capacity at 300 K is 23.6 J/(K·mol of atoms) at constant volume, and 23.9 at constant pressure."]}, "run_times": {"this_calculation": ["The learned potential PET-OMAD, relaxation (16 atoms): 11 s on 4 vCPUs (AMD EPYC).", "The learned potential PET-OMAD, relaxation, and quasi-harmonic phonons in supercells (16-atom unit cell): 3.1 min on 4 vCPUs (AMD EPYC).", "Together these used 13 vCPU-minutes."]}}